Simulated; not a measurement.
{"formula": "MgPtAu2", "space_group": "I-4m2", "property": "Bader charges", "method": {"name": "r²SCAN, with Bader's analysis of the density", "program": "our DFT code", "known_error": "In our tests on over 100 crystals, our DFT code's and VASP's mean charges of an element differed by 0.01 e in the median, and by about 0.3 e at most, in perchlorates, where our DFT code's match a calculation with all the electrons."}, "notes": ["A Bader charge is not an oxidation state: in a salt it's usually smaller, and in an alloy it also counts how the atoms share the space.", "Our own script averages the atoms' charges, and gives any maximum of the density on a bond between two like atoms of a non-metal or metalloid to those atoms.", "Electrons between the atoms, as in an electride, count as an atom's unless the density has a maximum there.", "The values leave out spin–orbit coupling."], "values": {"mean_charges_e": {"Mg": 1.66, "Pt": -0.7, "Au": -0.48}, "mean_basin_volumes_Å3": {"Mg": 5.4, "Pt": 20.9, "Au": 20.0}}, "structure": {"cell": {"a": 4.038, "c": 8.112}, "sites": [["Mg", "2a", 0, 0, 0], ["Pt", "2c", 0, 0.5, 0.25], ["Au", "2b", 0, 0, 0.5], ["Au", "2d", 0, 0.5, 0.75]], "relaxed_in": "r²SCAN", "starting_structure": "a calculated one from the Alexandria database"}, "ground_state": {"method": "r²SCAN", "program": "our DFT code", "energy_above_hull_meV_per_atom": 45, "magnetic_order": "none"}, "notes_on_the_results": {"notes": ["The remaining notes are on the crystal's structure and ground state.", "The crystal lies 45 meV per atom above another structure of this formula, one from Alexandria in space group P4/mmm."]}, "run_times": {"this_property": ["Our DFT code, r²SCAN single point with Bader charges (4 atoms, 3,200 k-points): 29 s on 4 vCPUs (AMD EPYC)."]}}